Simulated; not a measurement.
{"formula": "BaAg6Se4", "space_group": "I4/mmm", "property": "electric field gradients and quadrupole couplings", "method": {"name": "r²SCAN", "program": "dft", "known_error": "In our tests on 74 crystals, 83 quadrupole couplings of various elements lay typically 10% from the measured ones, and within 25% four times in five, though small ones can be far off."}, "notes": ["The gradients are for atoms at rest. Vzz is the tensor's principal value of largest size. A coupling is the size of eQVzz/h, for the isotope's tabulated quadrupole moment Q (Stone, IAEA, INDC(NDS)-0833, 2021). A site's number counts its element's sites in the structure's order.", "The remaining notes are on the crystal's structure and ground state.", "r²SCAN puts Cu's and Ag's filled d levels too high, so such a compound's gap is typically 0.6 to 1.1 eV too narrow, and can close."], "structure": {"cell": {"a": 4.25, "c": 28.336}, "sites": [["Ag", "4d", 0, 0.5, 0.25], ["Ag", "8g", 0, 0.5, 0.124], ["Ba", "2a", 0, 0, 0], ["Se", "4e", 0, 0, 0.1874], ["Se", "4e", 0, 0, 0.4385]], "relaxed_in": "r²SCAN", "starting_structure": "a calculated one from the Alexandria database"}, "values": {"sites": {"Ag1": {"Vzz_1e21_V_per_m2": -1.87, "asymmetry": 0.0}, "Ag2": {"Vzz_1e21_V_per_m2": 2.44, "asymmetry": 0.14}, "Ba": {"Vzz_1e21_V_per_m2": 0.9, "asymmetry": 0.0, "Vzz_axis": "along c", "isotope": "137Ba", "quadrupole_coupling_size_MHz": 5.16, "highest_NQR_line_MHz": 2.58}, "Se1": {"Vzz_1e21_V_per_m2": 12.3, "asymmetry": 0.0}, "Se2": {"Vzz_1e21_V_per_m2": 5.01, "asymmetry": 0.0}}}, "ground_state": {"method": "r²SCAN", "program": "dft", "energy_above_hull_meV_per_atom": 42, "magnetic_order": "none"}, "notes_on_the_results": {"notes": ["At Ag1, Ag2, Se1 and Se2, a coarser mesh of k-points may change the gradient by up to a quarter, or by 0.04 × 10²¹ V/m² where it is small."]}, "run_times": {"this_property": ["r²SCAN single point with electric field gradients (11 atoms, 1,125 k-points): 13 s on 16 vCPUs (AMD EPYC).", "r²SCAN single point with electric field gradients (11 atoms, 400 k-points): 23 s on 4 vCPUs (AMD EPYC).", "Together these used 5.0 vCPU-minutes."]}}